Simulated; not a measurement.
{"formula": "CaCo6As4", "space_group": "P-6m2", "property": "electric field gradients and quadrupole couplings", "method": {"name": "r²SCAN", "program": "dft", "known_error": "In our tests on 74 crystals, none a known magnet or with a U, 83 quadrupole couplings lay typically 10% from the measured ones, but small ones can be far off, and in four salts with nearly degenerate d orbitals Fe's Mössbauer splittings were mostly 1.6 to 3 times too large."}, "notes": ["The gradients are for atoms at rest. Vzz is the tensor's principal value of largest size. A coupling is the size of eQVzz/h, for the isotope's tabulated quadrupole moment Q (Stone, IAEA, INDC(NDS)-0833, 2021). A site's number counts its element's sites in the structure's order.", "The remaining notes are on the crystal's structure and ground state.", "r²SCAN puts the magnetic metals Cr, Fe and Co too low in energy beside many of their compounds, so one that has been made can seem unstable, most of all where that element is among its competing phases.", "A non-collinear magnetic order, of which none was calculated, may be lower.", "r²SCAN can give a metal moments that are too large, or that the real one lacks, and can choose the wrong order."], "caution": "Some of these results are doubtful; see the notes after them.", "values": {"sites": {"Ca": {"Vzz_1e21_V_per_m2": -1.39, "asymmetry": 0.15, "isotope": "43Ca", "quadrupole_coupling_size_MHz": 1.38, "highest_NQR_line_MHz": 0.294}, "Co1": {"Vzz_1e21_V_per_m2": -1.97, "asymmetry": 0.71, "isotope": "59Co", "quadrupole_coupling_size_MHz": 20.0, "highest_NQR_line_MHz": 4.06}, "Co2": {"Vzz_1e21_V_per_m2": -1.62, "asymmetry": 0.81, "isotope": "59Co", "quadrupole_coupling_size_MHz": 16.5, "highest_NQR_line_MHz": 3.29}, "As1": {"Vzz_1e21_V_per_m2": -2.27, "asymmetry": 0.26, "Vzz_axis": "along c", "isotope": "75As", "quadrupole_coupling_size_MHz": 17.0, "highest_NQR_line_MHz": 8.62}, "As2": {"Vzz_1e21_V_per_m2": 6.18, "asymmetry": 0.89, "Vzz_axis": "at right angles to c", "isotope": "75As", "quadrupole_coupling_size_MHz": 46.5, "highest_NQR_line_MHz": 26.1}}}, "structure": {"cell": {"a": 6.801, "c": 3.649}, "sites": [["Ca", "1a", 0, 0, 0], ["Co", "3j", 0.537, 0.463, 0], ["Co", "3k", 0.2058, 0.7942, 0.5], ["As", "1c", "1/3", "2/3", 0], ["As", "3k", 0.8143, 0.1857, 0.5]], "relaxed_in": "r²SCAN", "starting_structure": "a calculated one from the Open Quantum Materials Database"}, "ground_state": {"method": "r²SCAN", "program": "dft", "energy_above_hull_meV_per_atom": 57, "magnetic_order": "antiferromagnetic"}, "notes_on_the_results": {"notes": ["By Löwdin's projections, As1's p orbital along the axis of Vzz holds 1.29 electrons, and the two across it 1.29 each on average; As2's p orbital along the axis of Vzz holds 1.18 electrons, and the two across it 1.29 each on average. These counts move charge from anions to cations, so they compare only between sites with like neighbours, and to about 0.03 electron. In our tests an imbalance of under 0.2 electron followed the gradient poorly.", "At Ca, Co1 and Co2, a coarser mesh of k-points may change the gradient by up to a quarter, or by 0.04 × 10²¹ V/m² where it is small.", "The gradients are those of the magnetic state, whose order, uneven filling of the orbitals or slight distortion can give a site a gradient or an asymmetry that the structure's symmetry forbids. Where it makes a site's atoms differ, the largest is given. Vzz runs from +4.44 to +6.18 at As2, from −1.97 to +1.50 at Co1 and from −1.62 to −1.16 at Co2. An NQR line leaves out the hyperfine field of that order, which would split it.", "Where the asymmetry is near 1, Vzz's sign and axis say little.", "The remaining notes are on the crystal's structure and ground state.", "In its magnetic order, a distortion shifts atoms by up to 0.01 Å, which is averaged out in the structure that is given."]}, "run_times": {"this_property": ["r²SCAN single point with electric field gradients, 2 runs (22 atoms, spin-polarised): 2.5 min (300 k-points) and 4.7 min (624 k-points) on 16 vCPUs (AMD EPYC).", "r²SCAN single point (22 atoms, 448 k-points, spin-polarised): 3.8 min on 16 vCPUs (AMD EPYC).", "Together these used 2.9 vCPU-hours."]}}